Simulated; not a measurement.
{"formula": "CsNaSnO3", "space_group": "Cmcm", "property": "band gap", "method": {"name": "HSE06, without phonons or spin–orbit coupling, but for the values that name the coupling", "program": "dft", "known_error": "In our tests on 31 oxides and halides of Zn, Cd, Ga, In, Ge, Sn or Sb, HSE06's gap was nearly always narrower than the measured one, by 0.55 eV on average."}, "notes": ["The change that spin–orbit coupling makes to the gap is from HSE06 made self-consistent with it.", "Coordinates of k are in the reciprocal axes of the conventional cell."], "structure": {"cell": {"a": 6.118, "b": 11.572, "c": 5.837}, "sites": [["Cs", "4c", 0, 0.2311, 0.25], ["Na", "4c", 0, 0.9217, 0.25], ["Sn", "4c", 0, 0.5541, 0.25], ["O", "4c", 0, 0.7212, 0.25], ["O", "8e", 0.2811, 0, 0]], "relaxed_in": "r²SCAN", "starting_structure": "a calculated one from the Open Quantum Materials Database"}, "values": {"band_gap_eV": 3.52, "gap_type": "indirect, but nearly direct", "valence_top_at": "zone-boundary point k = (0, 1, 0)", "conduction_bottom_at": "Γ", "least_direct_gap_eV": 3.54, "least_direct_gap_at": "Γ", "band_gap_with_spin_orbit_eV": 3.48, "gap_type_with_spin_orbit": "direct, or nearly so", "least_direct_gap_with_spin_orbit_eV": 3.48}, "ground_state": {"method": "r²SCAN", "program": "dft", "energy_above_hull_meV_per_atom": 48, "band_gap_eV": 2.53, "band_gap_with_spin_orbit_eV": 2.49, "magnetic_order": "none"}, "notes_on_the_results": {"notes": ["The remaining notes are on the crystal's structure and ground state.", "The crystal's relaxation began in space group C2/c with 12 atoms in the primitive cell, and ended within 0.03 Å of the higher symmetry of space group Cmcm."]}, "run_times": {"this_property": ["HSE06 single point with band energies, 2 runs (12 atoms): 10 s (3×3×3 k-mesh, bands at 1 k-point) and 24 s (48 k-points, bands at 3 k-points) on 16 vCPUs (Intel Xeon).", "HSE06+SOC single point with band energies (12 atoms, 3×3×3 k-mesh, bands at 1 k-point): 40 s on 16 vCPUs (AMD EPYC).", "Together these used 20 vCPU-minutes."]}}